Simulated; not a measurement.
{"formula": "BaMg2V2O8", "space_group": "I4_1/acd", "property": "phonon spectrum", "method": {"name": "harmonic phonons by finite displacements in r²SCAN", "program": "The DFT code for the forces and phonopy 4.13 for the interpolation, with our own scripts for the force constants and sums", "known_error": "In our tests of r²SCAN on insulators without moments, the highest optical frequency at Γ, without any longitudinal shift, was typically 1.3% from the measured one (91 crystals) and the entropy at 298 K 1.2% (62), with nine in ten within about 6 and 4%, but one soft polar mode was 30% too low."}, "notes": ["The force constants are from frozen waves at 4 distinct wavevectors, on a superlattice that is at least 16 Å across.", "The LO–TO splitting is from Born charges and ε∞ found by perturbation theory with r²SCAN.", "The sums over the modes are given whether or not the crystal survives to each temperature, and leave out anharmonicity and thermal expansion.", "An instability between the calculated wavevectors could be missed, as could a weak one to a uniform strain.", "The Debye temperature is that of a Debye spectrum with the same mean frequency, and can lie far from the usual one, which rests on the sound waves.", "The dispersion's lines are in the reciprocal axes of the conventional cell, and run from Γ up to the wave that doubles the primitive cell. A point with * is interpolated, which is least sure for the lowest branches, and can make a real mode imaginary. At ζ = 0 the longitudinal modes have their shift for that direction. Only the lowest and the highest modes are listed, and … stands for the rest.", "Wavevectors q are in the reciprocal axes of the conventional cell. After ≡ comes the shortest equivalent one.", "The remaining notes are on the crystal's structure and ground state.", "In our tests on thirteen oxides of pentavalent V, the gap in r²SCAN was from 13% narrower than the measured one to 30% wider, and more often wider."], "structure": {"origin_choice": 2, "cell": {"a": 12.41, "c": 8.459}, "sites": [["Ba", "8a", 0, 0.25, 0.375], ["Mg", "16f", 0.168, 0.418, 0.125], ["V", "16e", 0.0809, 0, 0.25], ["O", "32g", 0.0017, 0.087, 0.654], ["O", "32g", 0.1588, 0.073, 0.3825]], "relaxed_in": "r²SCAN", "starting_structure": "a measured one from the Crystallography Open Database"}, "values": {"has_imaginary_modes": false, "highest_frequency_cm-1": 937, "optical_frequencies_at_gamma_cm-1": [43, 72, 78, 78, 83, 89, 100, 100, 103, 104, 104, 112, 112, 141, 141, 144, 145, 153, 153, 160, 160, 169, 173, 178, 179, 180, 180, 189, 189, 191, 194, 200, 200, 205, 209, 209, 209, 219, 221, 227, 228, 228, 228, 228, 228, 228, 234, 236, 236, 246, 248, 248, 258, 258, 264, 264, 270, 271, 274, 281, 281, 286, 286, 293, 298, 298, 305, 319, 322, 323, 323, 323, 324, 333, 339, 339, 345, 345, 356, 356, 357, 357, 358, 365, 365, 365, 365, 375, 377, 377, 380, 383, 392, 392, 393, 405, 405, 406, 410, 410, 410, 415, 420, 423, 423, 425, 425, 427, 430, 432, 435, 435, 443, 448, 448, 453, 454, 458, 459, 460, 460, 760, 770, 770, 772, 775, 779, 788, 788, 790, 796, 807, 814, 814, 819, 825, 825, 828, 847, 847, 851, 851, 854, 854, 861, 884, 885, 887, 887, 893, 893, 913, 937], "frequencies_at_zone_boundary_cm-1": {"q = (1/2, 1/2, 0)": [43, 43, 76, 76, 79, 79, 85, 85, 94, 94, 95, 95, 101, 101, 126, 126, 135, 135, 143, 143, 155, 155, 161, 161, 168, 168, 174, 174, 183, 183, 184, 184, 191, 191, 195, 195, 199, 199, 205, 205, 218, 218, 221, 221, 222, 222, 226, 226, 239, 239, 246, 246, 249, 249, 251, 251, 266, 266, 267, 267, 276, 276, 289, 289, 291, 291, 306, 306, 315, 315, 315, 315, 329, 329, 331, 331, 332, 332, 342, 342, 343, 343, 351, 351, 354, 354, 362, 362, 371, 371, 378, 378, 383, 383, 390, 390, 397, 397, 404, 404, 409, 409, 412, 412, 418, 418, 420, 420, 423, 423, 432, 432, 437, 437, 437, 437, 447, 447, 449, 449, 453, 453, 462, 462, 764, 764, 778, 778, 787, 787, 789, 789, 800, 800, 810, 810, 816, 816, 825, 825, 844, 844, 850, 850, 864, 864, 868, 868, 882, 882, 883, 883, 912, 912, 928, 928], "q = (0, 0, 1) ≡ (1, 0, 0)": [62, 62, 72, 72, 76, 76, 95, 95, 98, 98, 101, 101, 106, 106, 116, 116, 139, 139, 141, 141, 154, 154, 164, 164, 167, 167, 167, 167, 178, 178, 189, 189, 194, 194, 196, 196, 198, 198, 204, 204, 215, 215, 217, 217, 230, 230, 233, 233, 234, 234, 246, 246, 246, 246, 261, 261, 263, 263, 263, 263, 274, 274, 292, 292, 293, 293, 303, 303, 312, 312, 322, 322, 326, 326, 329, 329, 334, 334, 335, 335, 347, 347, 356, 356, 356, 356, 369, 369, 370, 370, 374, 374, 380, 380, 381, 381, 394, 394, 399, 399, 408, 408, 413, 413, 417, 417, 418, 418, 422, 422, 429, 429, 435, 435, 438, 438, 441, 441, 448, 448, 457, 457, 461, 461, 763, 763, 776, 776, 785, 785, 789, 789, 817, 817, 819, 819, 823, 823, 823, 823, 844, 844, 856, 856, 864, 864, 868, 868, 868, 868, 887, 887, 910, 910, 925, 925], "q = (1/2, 0, 1/2)": [65, 65, 71, 71, 75, 75, 89, 89, 96, 96, 102, 102, 110, 110, 120, 120, 134, 134, 140, 140, 148, 148, 157, 157, 160, 160, 171, 171, 178, 178, 184, 184, 191, 191, 196, 196, 206, 206, 209, 209, 214, 214, 221, 221, 226, 226, 231, 231, 235, 235, 239, 239, 252, 252, 255, 255, 262, 262, 276, 276, 285, 285, 290, 290, 296, 296, 306, 306, 309, 309, 313, 313, 318, 318, 320, 320, 334, 334, 337, 337, 342, 342, 352, 352, 364, 364, 367, 367, 369, 369, 374, 374, 381, 381, 385, 385, 391, 391, 396, 396, 398, 398, 400, 400, 415, 415, 418, 418, 423, 423, 431, 431, 434, 434, 441, 441, 454, 454, 457, 457, 465, 465, 485, 485, 771, 771, 779, 779, 782, 782, 790, 790, 801, 801, 806, 806, 817, 817, 829, 829, 844, 844, 850, 850, 859, 859, 870, 870, 878, 878, 893, 893, 904, 904, 925, 925]}, "dispersion_cm-1": {"(ζ, 0, 0)": {"ζ = 0": [0, 0, 0, 43, 71, 78, 78, 83, 89, 100, 100, 103, 104, 104, 112, 123, 141, 141, 144, 145, "…", 887, 893, 893, 913, 928, 937], "ζ = 1/2*": [42, 46, 61, 63, 80, 81, 86, 87, 91, 93, 99, 99, 101, 107, 112, "…", 888, 900, 919, 926, 928], "ζ = 1": [62, 62, 72, 72, 76, 76, 95, 95, 98, 98, 101, 101, 106, 106, 116, 116, 139, 139, 141, 141, 154, 154, 164, 164, 167, 167, 167, 167, 178, 178, "…", 868, 868, 868, 868, 887, 887, 910, 910, 925, 925]}, "(ζ, ζ, 0)": {"ζ = 0": [0, 0, 0, 43, 71, 78, 78, 83, 89, 100, 100, 103, 104, 104, 112, 123, 141, 141, 144, 145, "…", 887, 893, 893, 913, 928, 937], "ζ = 1/4*": [28, 32, 53, 58, 73, 80, 81, 85, 88, 98, 101, 101, 101, 103, 114, 125, "…", 890, 897, 916, 928, 933], "ζ = 1/2": [43, 43, 76, 76, 79, 79, 85, 85, 94, 94, 95, 95, 101, 101, 126, 126, 135, 135, 143, 143, 155, 155, 161, 161, 168, 168, 174, 174, 183, 183, "…", 868, 868, 882, 882, 883, 883, 912, 912, 928, 928]}, "(0, 0, ζ)": {"ζ = 0": [0, 0, 0, 61, 71, 78, 78, 83, 89, 100, 100, 103, 104, 104, 112, 112, 141, 141, 144, 150, 153, 153, 160, "…", 887, 887, 893, 893, 905, 913, 937], "ζ = 1/2*": [63, 63, 71, 77, 79, 79, 79, 84, 100, 100, 105, 105, 111, 117, 120, 120, 129, 129, 136, 141, 144, 144, "…", 894, 898, 898, 906, 906, 934], "ζ = 1": [62, 62, 72, 72, 76, 76, 95, 95, 98, 98, 101, 101, 106, 106, 116, 116, 139, 139, 141, 141, 154, 154, 164, 164, 167, 167, 167, 167, 178, 178, "…", 868, 868, 868, 868, 887, 887, 910, 910, 925, 925]}}, "density_of_states": {"bin_width_cm-1": 50, "percent_of_modes": [1, 6, 7, 10, 11, 8, 10, 11, 11, 4, 0, 0, 0, 0, 0, 6, 7, 6, 2]}, "mean_frequency_cm-1": 393, "mean_frequency_by_element_cm-1": {"Ba": 100, "Mg": 308, "V": 425, "O": 443}, "debye_temperature_of_the_mean_frequency_K": 754, "widest_gap_cm-1": 265, "branch_groups": [{"branches": 124, "range_cm-1": [0, 495], "kinetic_energy_percent": {"O": 58, "Mg": 19, "V": 13}}, {"branches": 32, "range_cm-1": [760, 937], "kinetic_energy_percent": {"O": 75, "V": 25}}], "zero_point_energy_meV_per_atom": 73.1, "vibrational_free_energy_meV_per_atom": {"50 K": 73, "100 K": 72, "200 K": 63, "298 K": 48, "600 K": -34, "1000 K": -198}, "vibrational_entropy_J_per_K_mol_atoms": {"50 K": 1.1, "100 K": 4.3, "200 K": 11.8, "298 K": 18.4, "600 K": 33.0, "1000 K": 44.9}, "isochoric_heat_capacity_J_per_K_mol_atoms": {"50 K": 2.4, "100 K": 7.3, "200 K": 14.6, "298 K": 18.3, "600 K": 22.7, "1000 K": 24.1}, "isochoric_specific_heat_at_298_K_J_per_g_K": 0.573, "mean_on_site_force_constant_N_per_m": {"Ba": 101, "Mg": 152, "V": 806, "O": 242}, "rms_displacement_along_one_axis_at_298_K_Å": {"Ba": 0.088, "Mg": 0.078, "V": 0.067, "O": 0.087}, "rms_displacement_along_one_axis_at_0_K_Å": {"Ba": 0.037, "Mg": 0.051, "V": 0.037, "O": 0.058}, "rms_displacement_by_axis_at_298_K_Å": {"Ba": {"c": 0.098, "perpendicular to c": 0.083}, "Mg": {"c": 0.072, "perpendicular to c": 0.081}, "V": {"c": 0.069, "perpendicular to c": 0.066}, "O": {"c": 0.087, "perpendicular to c": 0.087}}}, "ground_state": {"method": "r²SCAN", "program": "dft", "energy_above_hull_meV_per_atom": 0, "magnetic_order": "none"}, "notes_on_the_results": {"notes": ["The optical frequencies at Γ are without the shift of the longitudinal modes, which takes none above the highest.", "The zone's boundary is listed only where a wave doubles the cell. The softest mode there has 68% of its kinetic energy on Ba, 16% on O and 12% on V. Ba moves furthest."]}, "run_times": {"this_property": ["r²SCAN single point (52 atoms, 24 k-points): 55 s on 4 vCPUs (AMD EPYC).", "r²SCAN single point, 94 runs: from 23 s (52 atoms, 24 k-points) to 93 s (104 atoms, 12 k-points) on 16 vCPUs (AMD EPYC), summing to 82 min.", "r²SCAN DFPT permittivity and Born charges with their ground state (52 atoms, 3×3×3 k-mesh, further k-points of its own for the field's response): 35 s on 16 vCPUs (AMD EPYC).", "phonopy, phonon spectrum and thermal properties from given force constants (52 atoms): 19 s on 4 vCPUs (AMD EPYC).", "phonopy, phonon density of states from given force constants (52 atoms): 9 s on 4 vCPUs (AMD EPYC).", "phonopy, phonon dispersion from given force constants (52 atoms): 4 s on 4 vCPUs (AMD EPYC).", "Together these used 22 vCPU-hours."]}}